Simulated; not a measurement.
{"formula": "Y2Cu4Ga3Si", "space_group": "P-4m2", "property": "relaxed structure and formation energy", "method": {"name": "r²SCAN", "program": "dft", "known_error": "On alloys and other crystals with few anions or none in our tests, it missed measured formation enthalpies by 0.05 eV per atom and volumes by 1.5% on average. Its competing phases and elements may have used any of our builds. Put on one zero, their energies agreed within 0.13 meV per atom in nine of ten, but about one magnetic run in fifty ended in another state."}, "notes": ["A learned potential took the relaxation's first steps, and DFT finished it. No distortion of lower symmetry was looked for, except any that an order of spins or orbitals brings, so the crystal may be unstable against one.", "The hull is built from a list of measured and predicted phases of these elements, in the same method. Most of those were relaxed by a learned potential and then loosely by DFT, which in a few left the potential's cell as it was.", "In our tests the cohesive energies of 22 transition metals missed by 0.4 eV per atom on average, and a compound carries its elements' errors in proportion.", "The states at the Fermi level are averaged over about 0.1 eV.", "A label such as Cu1 counts that element's sites, in the structure's order.", "The formation energy is relative to hcp Y (ferromagnetic in r²SCAN, unlike the real metal; the moments lower that metal by about 40 meV per Y atom), fcc Cu, α-Ga and diamond Si.", "Our list of phases has no other structure of this formula, so none was compared."], "values": {"formation_energy_eV_per_atom": -0.483, "energy_above_hull_meV_per_atom": 44, "cohesive_energy_eV_per_atom": 4.18, "band_gap_eV": 0.0, "states_at_fermi_level_per_eV_per_atom": 0.4, "unenhanced_sommerfeld_coefficient_mJ_per_K2_per_mol_of_atoms": 0.95, "density_g_per_cm3": 6.74, "volume_Å3_per_atom": 16.49, "magnetic_order": "none", "dimensions_of_bonding": 3, "is_polar": false, "nearest_neighbours_Å": {"Cu–Ga": 2.39, "Cu–Si": 2.41, "Y–Ga": 3.1}, "neighbours": {"Y": "6 Ga (4 at 3.10 and 2 at 3.22 Å), 8 Cu (4 at 3.11 and 4 at 3.23 Å) and 2 Si at 3.22 Å", "Cu1 and Cu2": "4 Ga at 2.42 Å, 4 Cu at 2.87 Å and 4 Y at 3.23 Å [distorted cuboctahedron]", "Cu3": "3 Ga (1 at 2.39 and 2 at 2.41 Å), 2 Si at 2.41 Å and 4 Y at 3.11 Å", "Ga1": "4 Cu at 2.41 Å, 4 Si at 2.87 Å and 4 Y at 3.22 Å [distorted cuboctahedron]", "Ga2": "5 Cu (1 at 2.39 and 4 at 2.42 Å) and 4 Y at 3.10 Å", "Si": "4 Cu at 2.41 Å, 4 Ga at 2.87 Å and 4 Y at 3.22 Å [distorted cuboctahedron]"}, "shortest_distances_of_other_pairs_Å": {"Ga–Ga": 3.9}, "lowest_mixture_of_other_formulas": [{"formula": "YCu2GaSi", "space_group": "I4mm", "share_of_atoms": 0.5, "formation_energy_eV_per_atom": -0.565, "structure_is_by_analogy": true}, {"formula": "YCu3Ga2", "space_group": "Cmmm", "share_of_atoms": 0.3, "formation_energy_eV_per_atom": -0.417, "structure_is_by_analogy": true}, {"formula": "YCuGa2", "space_group": "Cmcm", "share_of_atoms": 0.2, "formation_energy_eV_per_atom": -0.596, "structure_is_by_analogy": true}], "energy_above_that_mixture_meV_per_atom": 44}, "structure": {"cell": {"a": 4.057, "c": 10.018}, "sites": [["Y", "2g", 0, 0.5, 0.2503], ["Cu", "1a", 0, 0, 0], ["Cu", "1b", 0.5, 0.5, 0], ["Cu", "2g", 0, 0.5, 0.6293], ["Ga", "1c", 0.5, 0.5, 0.5], ["Ga", "2g", 0, 0.5, 0.8679], ["Si", "1d", 0, 0, 0.5]], "relaxed_in": "r²SCAN", "before_relaxation": {"source": "a calculated one from the Alexandria database", "space_group": "P-4m2", "cell": {"a": 4.116, "c": 10.001}, "sites": [["Y", "2g", 0, 0.5, 0.2519], ["Cu", "1a", 0, 0, 0], ["Cu", "1b", 0.5, 0.5, 0], ["Cu", "2g", 0, 0.5, 0.6276], ["Ga", "1c", 0.5, 0.5, 0.5], ["Ga", "2g", 0, 0.5, 0.8672], ["Si", "1d", 0, 0, 0.5]]}}, "notes_on_the_results": {"notes": ["No lower state came from starting with parallel or opposed spins."]}, "run_times": {"relaxation_and_ground_state": ["The learned potential PET-MAD, first guess at the structure, which DFT may not use (10 atoms): 11 s on 4 vCPUs (AMD EPYC).", "r²SCAN single point, 10 runs: from 8 s (10 atoms, 196 k-points, light settings) to 49 s (20 atoms, 98 k-points, spin-polarised, light settings) on 4 vCPUs (AMD EPYC), summing to 3.9 min.", "r²SCAN single point, 2 runs (20 atoms, 108 k-points, spin-polarised, light settings): 24 s each on 16 vCPUs (AMD EPYC).", "r²SCAN relaxation (10 atoms, 256 k-points, 5 steps): 11 s on 16 vCPUs (AMD EPYC).", "r²SCAN single point with band energies (10 atoms, 256 k-points, bands at 148 k-points): 10 s on 16 vCPUs (AMD EPYC).", "Together these used 35 vCPU-minutes."]}}